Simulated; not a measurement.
{"property": "hyperfine couplings of a paramagnetic defect, as ESR and ENDOR would see them", "host": "diamond", "formula": "C", "defect": "Hf on a site of C", "symbol": "Hf_C", "charge": -1, "spin_S": "1/2", "method": "Every coupling is calculated by DFT, and not measured, in the plane-wave PAW program VASP 6.6.1 (a patched build), with the tensors as in Szász, Hornos, Marsman and Gali (Phys. Rev. B 88, 075202). Each is under its method's name: the screened hybrid HSE06; DD-PBE0, an unscreened hybrid with a share of 1/ε∞ = 0.173 of exact exchange (with ε∞ from r²SCAN in our DFT code); the meta-GGA r²SCAN; or the GGA PBEsol. With less exact exchange a trapped carrier tends to spread further. The cell has 216 sites, on r²SCAN's lattice from our DFT code, with the Γ point alone, a cutoff of 400 eV and the PAW files C and Hf_sv. The starting structure and the spin came from an earlier search over sites, shapes and spins, in r²SCAN and HSE06 in our DFT code. HSE06 relaxed it at that spin, aiming at forces under 0.05 eV/Å. Each method was then made self-consistent at that one structure and spin, from HSE06's orbitals. The contact term includes VASP's perturbative term for the core's polarisation at C, which VASP finds with a GGA's potential in every method. It leaves out the frozen core's polarisation at Hf. No quadrupole coupling is given for Hf, as the field gradient there depends too much on the PAW file or on spin–orbit coupling. The calculation is scalar-relativistic, with no spin–orbit coupling, and so has no g shift and no orbital term. It has no vibrations either. Nuclear spins, moments and abundances are from EasySpin's table, after Stone (IAEA INDC(NDS)-0658 and 0650).", "lab_check": "Couplings of a host's own d metal, or of a guest like it, with spin in its d shell are hardly checked, and may be as poor as those of other transition metals. For transition-metal guests' own nuclei, the method missed its check against 28 measured couplings: HSE06's median error in a coupling's size was 39%, with 8 within 30%. DD-PBE0's was 39%, r²SCAN's 51% and PBEsol's 48%. Even the 16 d³ and d⁵ ions of V to Fe, which have little orbital moment, were all too small in size in HSE06, by 30 to 57%. The 5 d⁷ and d⁸ ions of Co, Ni and Cu, whose orbital term is left out, were all too large, by 15 to 216%. For nuclei other than transition-metal guests' own, the method passed its check against 73 measured couplings of 45 centres: HSE06's median error in a coupling's size was 7%, with 65 within 30%. DD-PBE0's was 7%, r²SCAN's 10% and PBEsol's 19%. HSE06's median error in 16 measured quadrupole couplings' sizes was 8%, and 58 of 71 centres had the point group of their source's model. Signs weren't checked, and many of the measured values were read from abstracts or from others' tables. Another 8 measured centres have no finished calculation.", "known_error": "In tests in HSE06 on a few centres, the largest coupling of the atom with the most spin changed by up to 7% in a cell twice as large (5 centres, in SiC, AlN, Si₃N₄ and HfO₂), by up to 3% with a higher cutoff and finer grids (9 centres), and by under 1% when relaxed further (10). In the first two of those tests, weaker couplings changed by up to 11% and 6%. All of those were at the Γ point. For five more centres in smaller cells of InGaZnO₄, In₂O₃ and ZnO, three of them at a mean-value point, the higher cutoff and finer grids changed none by over 4%. In narrower gaps the spin reaches further, and the errors are larger: for Se⁺ in Si, in PBEsol, 512 sites on a mesh changed the nearest Si's coupling by about 20%, and a weaker one by over a factor of two. Each PAW file was tested on a few small radicals or free ions, against all-electron X2C in PySCF in the same functional, with the coupling's operator by our own code. Each isotope below has VASP's error in a for the worst test with s-like spin, and for the worst with pure p or d spin, whose a comes from polarisation alone, where there was such a test. Those errors are percentages of the all-electron HSE06 value, and a positive one lies on the side away from zero. With p or d spin, much of r²SCAN's and PBEsol's difference from HSE06 in a is this error in the core's treatment, so b and the atoms' spins compare the functionals more fairly. The field gradients weren't tested in that way. Quadrupole couplings of B, Zn, Ga, Ge and In may be somewhat off. Searching 47 defects again, with three times the random moves, found a state that was over 0.1 eV lower at 5 of their 154 stable charges (3%), all in oxides.", "definitions": "Couplings are for H = S·A·I, with the state's whole spin S, and include the sign of the isotope's magnetic moment. The isotropic part a is the contact term. The axial part b is half of the dipolar principal value of largest size, so an axial tensor has a + 2b along its axis and a − b across it. At g = 2, 28.0 MHz splits a line by 1 mT. Vzz is the electric field gradient's principal value of largest size, and η is |Vxx − Vyy|/|Vzz|. In the methods other than HSE06, b and Vzz are from the principal values whose axes lie nearest to HSE06's. An atom's spin is the net spin, in electrons, of all the space that is nearer to it than to any other atom, so a vacancy's is shared among its neighbours. The parts by angular momentum are those within its PAW sphere, which misses much of a diffuse orbital and can take in some of a neighbour's. Places are in Å from the defect's middle. They and the axes are in the Cartesian frame of the primitive cell below. A small v is a vacancy.", "notes": ["Spin lies in the d shell of Hf. Except in high-spin d⁵ and octahedral d³, the missing orbital term can change its couplings by up to a factor of three, or even their sign.", "A list of an atom's neighbours stops at twelve, so more can lie within its range of lengths."], "structure_in_HSE06": {"in_words": "One Hf lies on a 4-fold site of C, with 12 C at 1.92 to 2.60 Å.", "atoms_as_element_x_y_z_spin": ["Hf 0.00 0.00 0.00 0.41", "C 1.10 -1.13 -1.10 0.03", "C -1.12 1.11 -1.10 0.03", "C 1.10 1.11 1.12 0.03", "C -1.11 -1.12 1.11 0.03"]}, "spin_on_all_atoms_by_element": {"HSE06": {"C": 0.59, "Hf": 0.41}, "DD-PBE0": {"C": 0.62, "Hf": 0.38}, "r²SCAN": {"C": 0.69, "Hf": 0.31}, "PBEsol": {"C": 0.71, "Hf": 0.29}}, "isotopes": {"¹⁷⁷Hf": {"I": "7/2", "γ/2π_MHz/T": 1.728, "Q_barn": 3.37, "natural_abundance_percent": 18.6, "tests_on_radicals": {"with pure d spin": "none", "with s-like spin": {"all_electron_a_in_HSE06_MHz": 511, "VASP's_error_percent": {"HSE06": 10, "r²SCAN": 10, "PBEsol": 12}}, "VASP's_error_in_b_in_HSE06_percent": -7}}, "¹³C": {"I": "1/2", "γ/2π_MHz/T": 10.708, "natural_abundance_percent": 1.07, "tests_on_radicals": {"with s-like spin": {"all_electron_a_in_HSE06_MHz": 288, "VASP's_error_percent": {"HSE06": 1, "r²SCAN": 9, "PBEsol": 5}}, "with pure p spin": {"all_electron_a_in_HSE06_MHz": 83.2, "VASP's_error_percent": {"HSE06": 5, "r²SCAN": 40, "PBEsol": 19}}, "VASP's_error_in_b_in_HSE06_percent": 3}}}, "about_the_shells": "No symmetry was imposed on the runs. The approximate point group has those of the crystal's operations that keep the nearby atoms within 0.07 Å (0.2 Å in a flexible network, if its bonds match), and the main spins and their couplings within 15%, in HSE06 or on a mesh if one was run. Spins and tensors are averaged over it, since the supercell and its k-point often have less symmetry than the defect. Where they split like nuclei by more than that, the group found is too low. A shell is the nuclei of one element that lie about as far from the defect's middle and whose principal values match within about 5% of the largest, by symmetry or by chance. Its values are their mean, and its place, neighbours and axis are those of one of them. Only the defect's own atoms, those with the most spin and the most strongly coupled are given, and none that lies nearly as close to the defect's image in the next cell. The values are for one frozen structure, whose spin can be gathered on fewer atoms than ESR finds. A real centre that hops or tunnels between like distortions shows their average, and one on another of the host's sites may differ.", "approximate_point_group": "D2d", "shells": [{"nucleus": "¹⁷⁷Hf", "count": 1, "role": "the defect's own and the one with the most spin in HSE06", "place_Å": "0.00 0.00 0.00", "neighbours": "12 C at 1.92 to 2.60 Å", "spin_on_each_atom": {"HSE06": 0.409, "DD-PBE0": 0.378, "r²SCAN": 0.309, "PBEsol": 0.291}, "spin_in_its_sphere_in_HSE06": {"s": 0.003, "p": 0.001, "d": 0.428}, "isotropic_a_MHz": {"HSE06": -16.5, "DD-PBE0": -10.6, "r²SCAN": -23.8}, "axial_b_MHz": {"HSE06": -9.1, "DD-PBE0": -8.92, "r²SCAN": -5.48, "PBEsol": -7.74}, "principal_values_in_HSE06_MHz": [-34.7, -7.4, -7.4], "axis_of_b_in_HSE06": "0.00 1.00 0.00"}, {"nucleus": "¹³C", "count": 8, "place_Å": "-1.84 1.84 -0.02", "from_the_nearest_atom_with_the_most_spin_Å": 2.6, "neighbours": "4 C at 1.49 to 1.57 Å", "spin_on_each_atom": {"HSE06": 0.017, "DD-PBE0": 0.017, "r²SCAN": 0.016, "PBEsol": 0.015}, "spin_in_its_sphere_in_HSE06": {"s": 0.007, "p": 0.004}, "isotropic_a_MHz": {"HSE06": 60.1, "DD-PBE0": 61.1, "r²SCAN": 60.3, "PBEsol": 60.0}, "core's_part_of_a_in_HSE06_MHz": 0.74, "axial_b_MHz": {"HSE06": 0.91, "DD-PBE0": 0.84, "r²SCAN": 0.7, "PBEsol": 0.68}, "principal_values_in_HSE06_MHz": [61.9, 59.3, 59.1], "axis_of_b_in_HSE06": "-0.55 0.73 0.40"}, {"nucleus": "¹³C", "count": 4, "place_Å": "-1.12 1.11 -1.10", "from_the_nearest_atom_with_the_most_spin_Å": 1.92, "neighbours": "3 C at 1.49 Å and 1 Hf at 1.92 Å", "spin_on_each_atom": {"HSE06": 0.026, "DD-PBE0": 0.026, "r²SCAN": 0.022, "PBEsol": 0.022}, "spin_in_its_sphere_in_HSE06": {"s": -0.002, "p": -0.009}, "isotropic_a_MHz": {"HSE06": -9.73, "DD-PBE0": -8.9, "r²SCAN": -7.42, "PBEsol": -6.16}, "core's_part_of_a_in_HSE06_MHz": 1.88, "axial_b_MHz": {"HSE06": -0.46, "DD-PBE0": -0.45, "r²SCAN": -0.42, "PBEsol": -0.41}, "principal_values_in_HSE06_MHz": [-10.7, -9.47, -9.07], "axis_of_b_in_HSE06": "0.64 0.42 0.64"}, {"nucleus": "¹³C", "count": 8, "place_Å": "3.57 -1.80 -1.78", "from_the_nearest_atom_with_the_most_spin_Å": 4.38, "neighbours": "4 C at 1.53 to 1.55 Å", "spin_on_each_atom": {"HSE06": 0.002, "DD-PBE0": 0.003, "r²SCAN": 0.003, "PBEsol": 0.003}, "spin_in_its_sphere_in_HSE06": {"s": 0.001, "p": 0.001}, "isotropic_a_MHz": {"HSE06": 9.53, "DD-PBE0": 9.89, "r²SCAN": 8.39, "PBEsol": 9.56}, "core's_part_of_a_in_HSE06_MHz": 0.16, "axial_b_MHz": {"HSE06": 0.27, "DD-PBE0": 0.28, "r²SCAN": 0.35, "PBEsol": 0.3}, "principal_values_in_HSE06_MHz": [10.1, 9.36, 9.17], "axis_of_b_in_HSE06": "0.85 -0.32 -0.41"}, {"nucleus": "¹³C", "count": 8, "place_Å": "-3.57 -1.79 -1.77", "from_the_nearest_atom_with_the_most_spin_Å": 4.37, "neighbours": "4 C at 1.54 to 1.55 Å", "spin_on_each_atom": {"HSE06": 0.004, "DD-PBE0": 0.005, "r²SCAN": 0.005, "PBEsol": 0.005}, "spin_in_its_sphere_in_HSE06": {"s": 0.001, "p": 0.002}, "isotropic_a_MHz": {"HSE06": 8.54, "DD-PBE0": 8.79, "r²SCAN": 7.54, "PBEsol": 8.13}, "core's_part_of_a_in_HSE06_MHz": -0.17, "axial_b_MHz": {"HSE06": 0.43, "DD-PBE0": 0.44, "r²SCAN": 0.53, "PBEsol": 0.46}, "principal_values_in_HSE06_MHz": [9.39, 8.15, 8.07], "axis_of_b_in_HSE06": "0.71 0.30 0.64"}, {"nucleus": "¹³C", "count": 8, "place_Å": "-2.68 0.88 0.89", "from_the_nearest_atom_with_the_most_spin_Å": 2.96, "neighbours": "4 C at 1.54 to 1.57 Å", "spin_on_each_atom": {"HSE06": 0.01, "DD-PBE0": 0.01, "r²SCAN": 0.009, "PBEsol": 0.01}, "spin_in_its_sphere_in_HSE06": {"s": 0.001}, "isotropic_a_MHz": {"HSE06": 8.4, "DD-PBE0": 9.5, "r²SCAN": 13.2, "PBEsol": 12.6}, "core's_part_of_a_in_HSE06_MHz": 0.38, "axial_b_MHz": {"HSE06": 0.36, "DD-PBE0": 0.33, "r²SCAN": 0.26, "PBEsol": 0.28}, "principal_values_in_HSE06_MHz": [9.12, 8.18, 7.91], "axis_of_b_in_HSE06": "0.86 -0.27 -0.43"}, {"nucleus": "¹³C", "count": 8, "place_Å": "3.58 -3.59 0.01", "from_the_nearest_atom_with_the_most_spin_Å": 5.07, "neighbours": "4 C at 1.51 to 1.54 Å", "spin_on_each_atom": {"HSE06": 0.002, "DD-PBE0": 0.002, "r²SCAN": 0.002, "PBEsol": 0.003}, "spin_in_its_sphere_in_HSE06": {"s": 0.001}, "isotropic_a_MHz": {"HSE06": 4.96, "DD-PBE0": 5.76, "r²SCAN": 8.45, "PBEsol": 8.33}, "core's_part_of_a_in_HSE06_MHz": 0.22, "axial_b_MHz": {"HSE06": -0.05, "DD-PBE0": -0.05, "r²SCAN": -0.07, "PBEsol": -0.06}, "principal_values_in_HSE06_MHz": [5.05, 4.96, 4.86]}, {"nucleus": "¹³C", "count": 8, "place_Å": "2.67 -4.46 0.90", "from_the_nearest_atom_with_the_most_spin_Å": 5.28, "neighbours": "4 C at 1.54 Å", "spin_on_each_atom": {"HSE06": 0.002, "DD-PBE0": 0.002, "r²SCAN": 0.003, "PBEsol": 0.003}, "isotropic_a_MHz": {"HSE06": 3.72, "DD-PBE0": 4.54, "r²SCAN": 7.62, "PBEsol": 7.29}, "core's_part_of_a_in_HSE06_MHz": 0.05, "axial_b_MHz": {"HSE06": 0.08, "DD-PBE0": 0.09, "r²SCAN": 0.14, "PBEsol": 0.11}, "principal_values_in_HSE06_MHz": [3.88, 3.71, 3.57]}], "agreement_between_methods": {"about": "Each is against HSE06. The overlap is 1 − Σ|s − s′|/Σ(|s| + |s′|) over all atoms, and is 1 where their spins are the same. The counts and the mean are over the shells above that have a principal value of 5 MHz or more in HSE06, and the mean is of the changes' sizes, in the principal value whose axis lies nearest to that of HSE06's largest.", "DD-PBE0": {"overlap_of_the_atoms'_spins": 0.96, "shells_with_the_same_sign_of_a": "7 of 7", "same_strongest_shell": true, "mean_change_in_the_largest_principal_value_percent": 9}, "r²SCAN": {"overlap_of_the_atoms'_spins": 0.86, "shells_with_the_same_sign_of_a": "7 of 7", "same_strongest_shell": true, "mean_change_in_the_largest_principal_value_percent": 23}, "PBEsol": {"overlap_of_the_atoms'_spins": 0.84, "shells_with_the_same_sign_of_a": "7 of 7", "same_strongest_shell": true, "mean_change_in_the_largest_principal_value_percent": 28}}, "host_crystal": {"space_group": "Fd-3m", "primitive_cell_Å": ["0.0000 1.7799 -1.7799", "-1.7799 -1.7799 0.0000", "0.0000 1.7799 1.7799"], "supercell_matrix": [[-3, 0, 3], [-3, 0, -3], [-3, -6, -3]], "nearest_image_Å": 10.7}, "run_times": ["a rough start in PBEsol or PBEsol+U, an HSE06 relaxation, and the couplings in HSE06 and then in the three other methods, in VASP (216 atoms): 1,638 s on 16 vCPUs (Intel Xeon)."]}